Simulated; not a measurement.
{"formula": "AgAlSeS", "space_group": "I2_12_12_1", "property": "phonon spectrum", "method": {"name": "harmonic phonons by finite displacements in r²SCAN", "program": "The DFT code for the forces and phonopy 4.13 for the interpolation, with our own scripts for the force constants and sums", "known_error": "In our tests of r²SCAN on insulators without moments, the highest optical frequency at Γ, without any longitudinal shift, was typically 1.3% from the measured one (91 crystals) and the entropy at 298 K 1.2% (62), with nine in ten within about 6 and 4%, but one soft polar mode was 30% too low."}, "notes": ["The force constants are from frozen waves at 5 distinct wavevectors, on a superlattice that is at least 11 Å across.", "The LO–TO splitting is from Born charges and ε∞ found by perturbation theory with r²SCAN.", "The optical frequencies at Γ are without the shift of the longitudinal modes.", "The sums over the modes are given whether or not the crystal survives to each temperature, and leave out anharmonicity and thermal expansion.", "An instability between the calculated wavevectors could be missed, as could a weak one to a uniform strain.", "The Debye temperature is that of a Debye spectrum with the same mean frequency, and can lie far from the usual one, which rests on the sound waves.", "The dispersion's lines are in the reciprocal axes of the conventional cell, and run from Γ up to the wave that doubles the primitive cell. A point with * is interpolated, which is least sure for the lowest branches, and can make a real mode imaginary. At ζ = 0 the longitudinal modes have their shift for that direction.", "Wavevectors q are in the reciprocal axes of the conventional cell.", "The remaining notes are on the crystal's structure and ground state.", "r²SCAN puts Cu's and Ag's filled d levels too high, so such a compound's gap is typically 0.6 to 1.1 eV too narrow, and can close."], "values": {"has_imaginary_modes": false, "highest_frequency_cm-1": 468, "optical_frequencies_at_gamma_cm-1": [20, 41, 54, 67, 99, 99, 151, 157, 170, 172, 198, 209, 220, 266, 274, 350, 368, 387, 410, 418, 430], "highest_longitudinal_frequency_at_gamma_cm-1": 468, "frequencies_at_zone_boundary_cm-1": {"q = (0, 0, 1)": [27, 38, 44, 49, 52, 56, 96, 125, 137, 138, 145, 150, 161, 198, 200, 204, 260, 280, 343, 390, 391, 427, 436, 450], "q = (0, 1/2, 1/2)": [30, 35, 50, 51, 58, 70, 88, 112, 128, 135, 145, 159, 176, 188, 190, 227, 264, 271, 368, 369, 383, 418, 432, 445], "q = (1/2, 0, 1/2)": [31, 37, 42, 55, 64, 67, 95, 103, 133, 135, 146, 159, 173, 181, 209, 215, 259, 280, 348, 386, 391, 399, 442, 447], "q = (1/2, 1/2, 0)": [34, 34, 44, 45, 52, 52, 98, 105, 125, 138, 151, 162, 170, 188, 207, 221, 260, 277, 360, 368, 403, 414, 432, 439]}, "dispersion_cm-1": {"(ζ, 0, 0)": {"ζ = 0": [0, 0, 0, 20, 41, 54, 67, 99, 105, 151, 157, 170, 172, 198, 213, 220, 266, 274, 350, 375, 387, 410, 418, 468], "ζ = 1/4*": [21, 28, 36, 40, 51, 62, 78, 101, 104, 143, 161, 164, 171, 185, 214, 221, 264, 276, 350, 380, 390, 396, 430, 463], "ζ = 1/2*": [32, 38, 44, 52, 66, 68, 96, 107, 115, 136, 155, 158, 174, 180, 213, 213, 257, 281, 348, 383, 390, 403, 438, 451], "ζ = 3/4*": [33, 38, 49, 49, 55, 64, 98, 113, 129, 146, 149, 156, 160, 193, 205, 209, 254, 282, 345, 384, 395, 425, 434, 446], "ζ = 1": [27, 38, 44, 49, 52, 56, 96, 125, 137, 138, 145, 150, 161, 198, 200, 204, 260, 280, 343, 390, 391, 427, 436, 450]}, "(0, ζ, 0)": {"ζ = 0": [0, 0, 0, 20, 41, 54, 67, 99, 101, 154, 157, 170, 172, 200, 209, 220, 266, 274, 367, 368, 387, 410, 430, 447], "ζ = 1/4*": [26, 28, 31, 47, 54, 61, 77, 96, 102, 148, 149, 169, 173, 198, 199, 226, 267, 270, 368, 369, 386, 410, 431, 446], "ζ = 1/2*": [36, 37, 45, 54, 57, 70, 95, 112, 116, 136, 140, 166, 170, 189, 197, 225, 262, 272, 365, 372, 386, 417, 432, 443], "ζ = 3/4*": [33, 44, 47, 51, 54, 56, 97, 123, 135, 138, 138, 160, 163, 193, 196, 214, 260, 278, 352, 381, 390, 428, 438, 440], "ζ = 1": [27, 38, 44, 49, 52, 56, 96, 125, 137, 138, 145, 150, 161, 198, 200, 204, 260, 280, 343, 390, 391, 427, 436, 450]}, "(0, 0, ζ)": {"ζ = 0": [0, 0, 0, 20, 41, 54, 67, 99, 99, 151, 161, 170, 172, 198, 209, 225, 266, 282, 350, 368, 387, 418, 430, 450], "ζ = 1/4*": [9, 13, 28, 31, 42, 54, 72, 97, 103, 151, 161, 168, 169, 199, 208, 223, 265, 282, 348, 373, 388, 420, 430, 450], "ζ = 1/2*": [19, 25, 41, 44, 45, 53, 92, 96, 109, 150, 159, 160, 166, 199, 206, 216, 261, 282, 345, 381, 389, 425, 431, 450], "ζ = 3/4*": [25, 34, 45, 48, 52, 53, 96, 118, 119, 145, 152, 154, 163, 199, 205, 205, 260, 281, 344, 388, 390, 427, 434, 450], "ζ = 1": [27, 38, 44, 49, 52, 56, 96, 125, 137, 138, 145, 150, 161, 198, 200, 204, 260, 280, 343, 390, 391, 427, 436, 450]}}, "density_of_states": {"bin_width_cm-1": 25, "percent_of_modes": [1, 15, 10, 5, 6, 9, 10, 6, 7, 1, 5, 3, 0, 1, 5, 6, 4, 8, 1]}, "mean_frequency_cm-1": 199, "mean_frequency_by_element_cm-1": {"Ag": 68, "Al": 318, "Se": 153, "S": 257}, "debye_temperature_of_the_mean_frequency_K": 382, "widest_gap_cm-1": 60, "branch_groups": [{"branches": 16, "range_cm-1": [0, 227], "kinetic_energy_percent": {"Ag": 37, "Se": 32, "S": 21, "Al": 10}}, {"branches": 2, "range_cm-1": [254, 283], "kinetic_energy_percent": {"S": 58, "Se": 21, "Al": 20}}, {"branches": 6, "range_cm-1": [343, 468], "kinetic_energy_percent": {"Al": 67, "S": 26}}], "zero_point_energy_meV_per_atom": 37.0, "vibrational_free_energy_meV_per_atom": {"50 K": 36, "100 K": 30, "200 K": 9, "298 K": -22, "600 K": -159, "1000 K": -399}, "vibrational_entropy_J_per_K_mol_atoms": {"50 K": 6.3, "100 K": 14.0, "200 K": 26.1, "298 K": 34.7, "600 K": 51.1, "1000 K": 63.7}, "isochoric_heat_capacity_J_per_K_mol_atoms": {"50 K": 8.3, "100 K": 14.3, "200 K": 20.3, "298 K": 22.5, "600 K": 24.3, "1000 K": 24.7}, "isochoric_specific_heat_at_298_K_J_per_g_K": 0.366, "mean_on_site_force_constant_N_per_m": {"Ag": 44, "Al": 185, "Se": 142, "S": 149}, "rms_displacement_along_one_axis_at_298_K_Å": {"Ag": 0.178, "Al": 0.107, "Se": 0.119, "S": 0.115}, "rms_displacement_along_one_axis_at_0_K_Å": {"Ag": 0.056, "Al": 0.053, "Se": 0.045, "S": 0.054}, "rms_displacement_by_axis_at_298_K_Å": {"Ag": {"a": 0.191, "b": 0.155, "c": 0.185}, "Al": {"a": 0.106, "b": 0.107, "c": 0.106}, "Se": {"a": 0.112, "b": 0.119, "c": 0.127}, "S": {"a": 0.112, "b": 0.112, "c": 0.122}}}, "structure": {"cell": {"a": 5.763, "b": 5.96, "c": 10.63}, "sites": [["Ag", "4c", 0, 0.25, 0.1068], ["Al", "4c", 0, 0.25, 0.6213], ["Se", "4a", 0.2801, 0, 0.25], ["S", "4b", 0.25, 0.5515, 0]], "relaxed_in": "r²SCAN", "starting_structure": "a calculated one from the Open Quantum Materials Database"}, "ground_state": {"method": "r²SCAN", "program": "dft", "energy_above_hull_meV_per_atom": 4, "magnetic_order": "none"}, "notes_on_the_results": {"notes": ["The zone's boundary is listed only where a wave doubles the cell. The softest mode there has 74% of its kinetic energy on Ag and 24% on Se. Ag moves furthest."]}, "run_times": {"this_property": ["r²SCAN single point, 15 runs (8 atoms, 128 k-points): 23 to 35 s each on 4 vCPUs (AMD EPYC), summing to 7.5 min.", "r²SCAN single point, 44 runs (16 atoms, 64 k-points): 12 to 20 s each on 16 vCPUs (AMD EPYC), summing to 12 min.", "r²SCAN DFPT permittivity and Born charges with their ground state (8 atoms, 75 k-points, further k-points of its own for the field's response): 32 s on 16 vCPUs (AMD EPYC).", "phonopy, phonon spectrum and thermal properties from given force constants (8 atoms): 2 s on 4 vCPUs (Intel Xeon).", "phonopy, phonon density of states from given force constants (8 atoms): 2 s on 4 vCPUs (Intel Xeon).", "phonopy, phonon dispersion from given force constants (8 atoms): 2 s on 4 vCPUs (Intel Xeon).", "Together these used 3.8 vCPU-hours."]}}